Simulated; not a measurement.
{"series": "Capture at the levels of Sc_Hf–v_O in Hf₀.₅Zr₀.₅O₂ in hafnia's polar orthorhombic form, with Hf and Zr in alternate (001) planes", "what_changes": "the charge", "about": "These values are gathered from the members' own records, and the series may have further members that aren't given here. A pair of members is compared in the methods that have both. The methods disagree on it if two put it in opposite orders, each by more than any stated margin, and it's otherwise too close to tell if one is within that margin. Signs are counted likewise. A percentage is null where the mean size is within the margin. Agreement between methods doesn't show that they're right.", "quantities": [{"quantity": "the level above the valence band, in eV", "methods_and_checks": ["DFT, in supercells of 120 to 224 sites, with the screened hybrid HSE06, r²SCAN with 1/ε∞ of exact exchange (DD-r²SCAN), the middle-range hybrid HISS and plain r²SCAN. Each has its own band edges and its own curves, along the line between the two charges' minima. A small v is a vacancy. HSE06's levels passed their lab check, missing 55 measured ones, mostly in Si, Ge and GaN, by 0.13 eV on average (10% of the gap), while HISS's and r²SCAN's failed it. HSE06's differences within a host missed by 0.14 eV, nearly their own mean size, its only three in oxides were about 0.4 eV too shallow, and no gate oxide or silicon nitride was checked."], "members": [{"member": "(+2/+1)", "note": "It lies on site 2 of O's 4 kinds (2 Hf and 1 Zr at a mean 2.11 Å in the crystal). Its own record has further notes. It's outside the gap in r²SCAN.", "HSE06": 0.43, "DD-r²SCAN": 0.83, "HISS": 0.95, "r²SCAN": -0.21}, {"member": "(+1/0)", "note": "It lies on site 2 of O's 4 kinds (2 Hf and 1 Zr at a mean 2.11 Å in the crystal).", "HSE06": 4.09, "DD-r²SCAN": 4.42, "HISS": 4.72, "r²SCAN": 3.25}, {"member": "(-1/-2)", "note": "It lies on site 3 of O's 4 kinds (2 Hf and 2 Zr at a mean 2.19 Å in the crystal). Its own record has further notes.", "HSE06": 5.33, "DD-r²SCAN": 5.71, "HISS": 6.07, "r²SCAN": 4.45}], "agreement": {"margin": 0.03, "all methods": {"on_each_pair's_order": {"agree": 3, "disagree": 0}}, "DD-r²SCAN against HSE06": {"on_each_member's_sign": {"agree": 3, "disagree": 0}, "on_each_pair's_order": {"agree": 3, "disagree": 0}, "mean_difference": 0.37, "mean_absolute_difference_as_percent_of_the_mean_size": 11.3, "mean_absolute_difference_in_changes_between_members_as_percent_of_their_mean_size": 1.4}, "HISS against HSE06": {"on_each_member's_sign": {"agree": 3, "disagree": 0}, "on_each_pair's_order": {"agree": 3, "disagree": 0}, "mean_difference": 0.63, "mean_absolute_difference_as_percent_of_the_mean_size": 19.2, "mean_absolute_difference_in_changes_between_members_as_percent_of_their_mean_size": 4.5}, "r²SCAN against HSE06": {"on_each_pair's_order": {"agree": 3, "disagree": 0}, "mean_difference": -0.787, "mean_absolute_difference_as_percent_of_the_mean_size": 24.0, "mean_absolute_difference_in_changes_between_members_as_percent_of_their_mean_size": 4.9}}}, {"quantity": "the mean of the two charges' relaxation energies, in eV", "methods_and_checks": ["DFT, in supercells of 120 to 224 sites, with the screened hybrid HSE06, r²SCAN with 1/ε∞ of exact exchange (DD-r²SCAN), the middle-range hybrid HISS and plain r²SCAN. Each has its own band edges and its own curves, along the line between the two charges' minima. A small v is a vacancy. These missed their lab check: 20 in HSE06, mostly in GaN, were too large by 0.17 eV on average (53% of their mean), as an offset and not a factor, though changes within a host were good to 28%."], "members": [{"member": "(+2/+1)", "note": "It lies on site 2 of O's 4 kinds (2 Hf and 1 Zr at a mean 2.11 Å in the crystal). Its own record has further notes. HSE06's, DD-r²SCAN's and r²SCAN's rest on an extended curve.", "HSE06": 1.22, "DD-r²SCAN": 1.32, "HISS": 1.44}, {"member": "(+1/0)", "note": "It lies on site 2 of O's 4 kinds (2 Hf and 1 Zr at a mean 2.11 Å in the crystal).", "HSE06": 1.1, "DD-r²SCAN": 1.14, "HISS": 1.2, "r²SCAN": 1.02}, {"member": "(-1/-2)", "note": "It lies on site 3 of O's 4 kinds (2 Hf and 2 Zr at a mean 2.19 Å in the crystal). Its own record has further notes. HSE06's, DD-r²SCAN's, HISS's and r²SCAN's rest on an extended curve.", "HSE06": 0.75, "DD-r²SCAN": 0.8, "HISS": 0.84, "r²SCAN": 0.66}]}, {"quantity": "the classical barrier to capturing an electron, in eV, where the level is in the gap and the curves give one under 2.5", "methods_and_checks": ["DFT, in supercells of 120 to 224 sites, with the screened hybrid HSE06, r²SCAN with 1/ε∞ of exact exchange (DD-r²SCAN), the middle-range hybrid HISS and plain r²SCAN. Each has its own band edges and its own curves, along the line between the two charges' minima. A small v is a vacancy. These missed their lab check: half of 16 in HSE06 were 0.12 to 2.3 eV where the measured activation energy is under 0.09, so a high one doesn't show that the real capture is slow."], "members": [{"member": "(+2/+1)", "note": "It lies on site 2 of O's 4 kinds (2 Hf and 1 Zr at a mean 2.11 Å in the crystal). Its own record has further notes. HSE06's is over 2.5."}, {"member": "(+1/0)", "note": "It lies on site 2 of O's 4 kinds (2 Hf and 1 Zr at a mean 2.11 Å in the crystal). HSE06's and r²SCAN's rest on an extended curve.", "HSE06": 0.06, "HISS": 0.09, "r²SCAN": 0.02}, {"member": "(-1/-2)", "note": "It lies on site 3 of O's 4 kinds (2 Hf and 2 Zr at a mean 2.19 Å in the crystal). Its own record has further notes. DD-r²SCAN's, HISS's and r²SCAN's rest on an extended curve.", "HSE06": 0.07, "DD-r²SCAN": 0.01, "HISS": 0.05}]}, {"quantity": "the classical barrier to capturing a hole, in eV, where the level is in the gap and the curves give one under 2.5", "methods_and_checks": ["DFT, in supercells of 120 to 224 sites, with the screened hybrid HSE06, r²SCAN with 1/ε∞ of exact exchange (DD-r²SCAN), the middle-range hybrid HISS and plain r²SCAN. Each has its own band edges and its own curves, along the line between the two charges' minima. A small v is a vacancy. These missed their lab check: half of 16 in HSE06 were 0.12 to 2.3 eV where the measured activation energy is under 0.09, so a high one doesn't show that the real capture is slow."], "members": [{"member": "(+2/+1)", "note": "It lies on site 2 of O's 4 kinds (2 Hf and 1 Zr at a mean 2.11 Å in the crystal). Its own record has further notes. DD-r²SCAN's rests on an extended curve.", "DD-r²SCAN": 0.04, "HISS": 0.04}, {"member": "(+1/0)", "note": "It lies on site 2 of O's 4 kinds (2 Hf and 1 Zr at a mean 2.11 Å in the crystal)."}, {"member": "(-1/-2)", "note": "It lies on site 3 of O's 4 kinds (2 Hf and 2 Zr at a mean 2.19 Å in the crystal). Its own record has further notes. HSE06's is over 2.5."}]}]}